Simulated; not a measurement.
{"material": "amorphous SiO₂/largely crystalline HfO₂ with an oxide layer of 50% Be and 50% Ce", "family": "dipole layers between amorphous silica and largely crystalline hafnia", "design": {"dopant": "Be", "codopant": "Ce", "share": 50}, "added_cations_1e14_per_cm2": {"Be": 3.63, "Ce": 3.63}, "method": "Learned potentials made this structure. NEP89 quenched the two films, and PET-MAD relaxed them, and then, with every mass set to 25 u, melted the middle of the stack at 5000 K, held it at 3200 K for 4.5 ps, cooled it to 1400 K in 9 ps and then to 100 K, and relaxed it. r²SCAN at 500 eV (PAW, Γ point, dipole correction) then relaxed it for up to 12 steps, towards 0.12 eV/Å. Atoms tagged 0 stayed where the potentials put them, and those tagged 2 moved as one body. The undoped stacks' and crystalline oxides' values were calculated beforehand in the DFT code, with the same PAW files. A threshold shift is the vacuum step of a blank, which is the same stack with a layer of HfO₂, less this stack's.", "check_against_measurements": "This method missed its check: for six elements, differences between mean shifts were 0.32 V off, where 0.25 was allowed and predicting no change gives 0.44. That supports a large change's direction, and not its size. The other quantities are unchecked. No measured shift was compared for Be. No measured shift was compared for Ce.", "limits": "There is no silicon channel, gate metal or fixed charge, and the layer was put at the interface by hand. The potentials have no explicit long-range electrostatics. PET-MAD's energies favour large dipoles more than r²SCAN's do, so it probably exaggerates differences between layers. The slab's free faces can set its gap. The melt's height is fixed by an assumed volume for each oxide, which the added thickness mostly repeats.", "note": "This is one small glass. Its step scatters from glass to glass by 0.6 to 1.2 V, depending on the layer, so only the mean of many is a prediction. A state's shares are as the DFT code divides it among the atoms, and another division would give other shares.", "zero_of_the_shifts": "The blank only adds HfO₂ to HfO₂, which should shift nothing, yet its vacuum step lies 0.26 ± 0.05 V from that of the stack with no layer, for an unknown cause. So the zero of these shifts is unsure by about that much, and those from the blank were mostly more negative than the measured ones.", "threshold_shift_of_all_cells_V": {"mean": -0.338, "standard_error": 0.061, "cells": 125, "mean_from_the_stack_with_no_layer": -0.088}, "r2SCAN": {"vacuum_step_hafnia_less_silica_eV": -1.653, "slab_gap_eV": 0.76, "highest_filled_state_shares": {"O": 0.95, "Si": 0.03, "Hf": 0.0, "Ce": 0.01, "Be": 0.0}, "lowest_empty_state_shares": {"O": 0.04, "Si": 0.0, "Hf": 0.0, "Ce": 0.95, "Be": 0.0}, "threshold_shift_V": -0.137, "largest_force_left_eV_per_angstrom": 0.251, "dopants": {"Be": {"effective_coordination_number": 3.19, "oxygen_bond_angstrom": 1.561, "share_of_its_oxygens_on_Si": 0.82, "share_of_its_oxygens_on_Hf": 0.36}, "Ce": {"effective_coordination_number": 5.72, "oxygen_bond_angstrom": 2.259, "share_of_its_oxygens_on_Si": 0.32, "share_of_its_oxygens_on_Hf": 0.77}}, "Si_O_Si_bridges": 40, "oxygens_on_one_Si": 16, "O_O_bonds": 0}, "structure_from_the_learned_potentials": {"cell_angstrom": [10.5, 10.5, 29.0], "elements": "O O Si O Si O Si O O O O Si O Si O O Si O O O O O O Si O O O O Si O O O Si Si Si O O Si O O Si O Si O O Si Si O O Si O Si Si O Si Si O O O O O O O O O O O Si O O Si Si Hf O O Hf O Hf Hf O O O O O O Hf O Hf O O O O O Hf Hf O Hf Hf O O Hf Hf O O Hf Hf Hf O O Hf O Hf O O O O O O Hf Hf O O O Hf O Hf O O O O O O O O O O O O Hf O O O Hf Hf Ce O Be O Be Be O O Be Ce O Ce O O O O Ce O O O", "tags": "11100011000100101010111111001111011110100100110001010000101110011011010122222211221222221121222212211121121121211122221212121121112111112112112111111111111111111111", "positions_angstrom": [[6.278, 5.266, 10.482], [3.696, 5.234, 10.398], [0.838, 4.477, 12.604], [10.055, 2.446, 9.199], [4.059, 4.326, 6.249], [10.076, 6.903, 8.04], [4.965, 5.209, 11.417], [9.293, 8.188, 11.466], [9.13, 8.247, 6.162], [6.52, 6.773, 8.003], [8.006, 0.011, 6.094], [6.2, 3.932, 13.613], [5.602, 4.932, 6.183], [1.937, 6.441, 5.941], [0.678, 7.496, 9.967], [5.473, 0.71, 6.831], [6.129, 6.164, 15.793], [7.048, 4.171, 8.235], [0.978, 8.409, 13.679], [9.766, 10.467, 7.947], [8.979, 0.294, 10.356], [6.114, 8.005, 10.494], [4.03, 0.25, 10.776], [3.318, 1.327, 9.76], [6.786, 2.458, 13.929], [2.177, 0.534, 17.8], [3.003, 5.303, 5.403], [2.064, 6.485, 7.566], [0.981, 10.026, 13.442], [5.736, 4.622, 15.083], [1.683, 3.894, 9.233], [0.999, 6.012, 12.17], [3.913, 1.186, 6.675], [9.499, 7.244, 10.093], [7.606, 4.58, 9.844], [4.464, 8.779, 12.778], [4.985, 6.402, 12.474], [9.46, 9.825, 6.457], [8.072, 3.458, 10.893], [7.665, 1.368, 8.288], [1.809, 9.397, 6.198], [8.406, 8.034, 9.242], [6.841, 5.403, 7.18], [6.835, 9.361, 8.207], [2.458, 0.003, 12.91], [0.888, 2.741, 10.037], [6.793, 7.977, 9.062], [0.389, 10.054, 5.673], [3.007, 0.001, 5.966], [3.991, 10.25, 12.365], [3.948, 2.685, 5.956], [3.278, 4.136, 9.272], [1.074, 7.456, 8.401], [0.328, 6.162, 5.636], [9.141, 1.09, 8.963], [9.542, 6.713, 6.514], [1.9, 8.814, 19.042], [3.537, 4.511, 7.729], [4.025, 2.799, 9.874], [4.885, 0.741, 13.307], [0.727, 3.307, 11.51], [3.166, 1.264, 8.121], [1.465, 8.93, 7.761], [8.455, 7.197, 13.814], [5.071, 3.906, 12.456], [2.218, 7.992, 5.436], [0.874, 0.254, 14.885], [9.049, 9.839, 11.643], [8.254, 5.712, 6.4], [1.76, 1.382, 10.201], [6.946, 0.243, 7.337], [5.859, 1.251, 14.495], [9.651, 8.818, 23.16], [2.647, 2.321, 21.591], [7.896, 4.725, 23.587], [7.9, 0.911, 22.072], [9.645, 2.323, 21.588], [4.398, 0.911, 22.075], [2.55, 6.835, 19.248], [7.044, 0.546, 19.317], [2.648, 7.569, 21.575], [0.899, 9.963, 23.592], [2.013, 6.709, 17.303], [7.902, 9.967, 23.593], [9.649, 5.042, 21.772], [6.15, 8.82, 23.164], [6.148, 10.296, 21.783], [0.901, 6.157, 22.055], [7.721, 6.116, 16.135], [9.591, 3.799, 15.885], [4.396, 9.967, 23.597], [9.474, 8.846, 19.249], [9.654, 7.569, 21.572], [2.65, 3.574, 23.173], [6.148, 3.578, 23.168], [7.897, 2.281, 23.544], [3.634, 9.973, 18.833], [9.647, 3.576, 23.17], [9.65, 10.296, 21.776], [5.546, 7.266, 14.795], [6.853, 10.413, 17.336], [9.1, 5.54, 14.683], [4.4, 2.279, 23.548], [4.447, 8.199, 18.98], [5.917, 6.865, 19.036], [0.899, 0.91, 22.07], [8.936, 7.536, 17.964], [4.88, 10.499, 17.392], [0.899, 7.521, 23.531], [1.174, 4.692, 16.795], [0.899, 4.719, 23.588], [4.381, 3.738, 16.58], [2.498, 2.842, 16.761], [4.294, 1.036, 19.927], [6.149, 5.043, 21.767], [7.902, 7.527, 23.526], [6.144, 2.322, 21.588], [2.651, 5.04, 21.774], [1.434, 7.871, 15.76], [7.9, 6.16, 22.053], [9.999, 5.768, 17.751], [4.4, 4.724, 23.589], [7.888, 6.315, 19.549], [2.649, 8.818, 23.163], [7.054, 8.347, 17.788], [0.279, 10.084, 18.522], [0.895, 2.276, 23.545], [4.374, 5.944, 19.923], [0.879, 0.952, 19.926], [0.157, 3.136, 18.178], [6.151, 7.572, 21.574], [2.928, 9.167, 15.861], [0.796, 6.245, 20.033], [1.934, 4.122, 13.723], [2.143, 4.639, 18.67], [9.772, 4.348, 13.118], [4.403, 7.526, 23.526], [6.683, 0.158, 15.316], [6.253, 2.303, 19.307], [2.649, 10.294, 21.779], [10.385, 8.548, 16.838], [4.634, 3.238, 18.49], [4.4, 6.158, 22.053], [8.863, 2.536, 17.25], [2.816, 0.713, 15.681], [4.729, 2.093, 15.42], [4.274, 7.351, 13.583], [3.069, 5.001, 15.828], [1.585, 7.094, 13.023], [2.677, 5.276, 14.374], [10.302, 10.448, 12.466], [8.861, 5.708, 10.128], [8.517, 4.051, 12.229], [6.894, 7.86, 12.59], [7.657, 9.85, 12.454], [9.762, 4.667, 19.53], [5.438, 5.848, 17.273], [7.482, 4.809, 13.208], [0.469, 6.048, 15.255], [9.267, 0.618, 17.428], [2.361, 2.54, 19.15], [6.86, 2.097, 17.243], [8.036, 3.351, 19.061], [2.818, 6.787, 13.976]]}, "structure_after_r2SCAN": {"cell_angstrom": [10.5, 10.5, 29.0], "elements": "O O Si O Si O Si O O O O Si O Si O O Si O O O O O O Si O O O O Si O O O Si Si Si O O Si O O Si O Si O O Si Si O O Si O Si Si O Si Si O O O O O O O O O O O Si O O Si Si Hf O O Hf O Hf Hf O O O O O O Hf O Hf O O O O O Hf Hf O Hf Hf O O Hf Hf O O Hf Hf Hf O O Hf O Hf O O O O O O Hf Hf O O O Hf O Hf O O O O O O O O O O O O Hf O O O Hf Hf Ce O Be O Be Be O O Be Ce O Ce O O O O Ce O O O", "tags": "11100011000100101010111111001111011110100100110001010000101110011011010122222211221222221121222212211121121121211122221212121121112111112112112111111111111111111111", "positions_angstrom": [[6.208, 5.265, 10.478], [3.638, 5.326, 10.34], [0.522, 4.446, 12.674], [10.055, 2.446, 9.199], [4.059, 4.326, 6.249], [10.076, 6.903, 8.04], [4.878, 5.272, 11.382], [9.206, 8.174, 11.492], [9.13, 8.247, 6.162], [6.52, 6.773, 8.003], [8.006, 0.011, 6.094], [5.846, 3.994, 13.655], [5.602, 4.932, 6.183], [1.937, 6.441, 5.941], [0.646, 7.497, 9.972], [5.473, 0.71, 6.831], [5.602, 6.249, 15.828], [7.048, 4.171, 8.235], [0.86, 8.289, 13.598], [9.766, 10.467, 7.947], [8.913, 0.266, 10.313], [6.037, 8.046, 10.454], [3.812, 0.204, 10.762], [3.233, 1.36, 9.747], [6.363, 2.522, 14.066], [1.228, 0.672, 17.689], [3.003, 5.303, 5.403], [2.064, 6.485, 7.566], [0.806, 9.891, 13.383], [5.314, 4.701, 15.09], [1.625, 3.964, 9.318], [0.752, 5.93, 12.132], [3.913, 1.186, 6.675], [9.468, 7.212, 10.135], [7.547, 4.575, 9.846], [4.094, 8.76, 12.734], [4.925, 6.47, 12.44], [9.46, 9.825, 6.457], [7.941, 3.428, 10.896], [7.665, 1.368, 8.288], [1.809, 9.397, 6.198], [8.394, 8.015, 9.266], [6.841, 5.403, 7.18], [6.835, 9.361, 8.207], [2.272, 0.072, 13.09], [0.822, 2.798, 10.097], [6.793, 7.977, 9.062], [0.389, 10.054, 5.673], [3.007, 0.001, 5.966], [3.735, 10.259, 12.343], [3.948, 2.685, 5.956], [3.225, 4.176, 9.272], [1.074, 7.456, 8.401], [0.328, 6.162, 5.636], [9.141, 1.09, 8.963], [9.542, 6.713, 6.514], [0.988, 8.878, 18.958], [3.537, 4.511, 7.729], [3.945, 2.827, 9.892], [4.768, 0.711, 13.131], [0.55, 3.261, 11.59], [3.166, 1.264, 8.121], [1.465, 8.93, 7.761], [8.036, 7.296, 13.794], [4.788, 3.976, 12.437], [2.218, 7.992, 5.436], [0.44, -0.136, 14.891], [8.968, 9.816, 11.588], [8.254, 5.712, 6.4], [1.697, 1.446, 10.218], [6.946, 0.243, 7.337], [5.385, 1.31, 14.476], [8.721, 8.826, 23.043], [1.718, 2.328, 21.474], [6.967, 4.732, 23.469], [6.97, 0.918, 21.954], [8.716, 2.33, 21.471], [3.469, 0.918, 21.957], [1.705, 6.913, 19.237], [6.242, 0.743, 19.333], [1.718, 7.576, 21.458], [-0.03, 9.97, 23.475], [1.319, 6.774, 17.261], [6.973, 9.974, 23.475], [8.72, 5.049, 21.655], [5.22, 8.827, 23.047], [5.218, 10.303, 21.665], [-0.029, 6.164, 21.937], [7.196, 6.378, 16.145], [8.5, 3.849, 15.675], [3.466, 9.974, 23.48], [8.546, 8.937, 19.126], [8.725, 7.576, 21.455], [1.72, 3.582, 23.056], [5.219, 3.585, 23.051], [6.967, 2.288, 23.426], [2.729, 9.905, 18.492], [8.718, 3.582, 23.053], [8.721, 10.303, 21.659], [5.051, 7.354, 14.837], [6.125, 10.459, 17.411], [8.59, 5.608, 14.636], [3.471, 2.286, 23.431], [3.59, 8.241, 18.941], [5.115, 6.954, 19.063], [-0.03, 0.917, 21.953], [8.106, 7.482, 17.912], [4.139, 10.759, 17.296], [-0.031, 7.528, 23.413], [0.716, 4.816, 16.749], [-0.03, 4.726, 23.471], [3.978, 3.692, 16.613], [2.035, 2.858, 16.74], [3.214, 0.936, 19.772], [5.22, 5.05, 21.649], [6.972, 7.534, 23.408], [5.215, 2.329, 21.47], [1.721, 5.046, 21.657], [0.699, 8.07, 15.784], [6.97, 6.167, 21.935], [9.287, 5.768, 17.652], [3.471, 4.731, 23.471], [7.072, 6.349, 19.482], [1.719, 8.825, 23.045], [6.198, 8.426, 17.819], [-0.64, 10.144, 18.43], [-0.035, 2.283, 23.428], [3.51, 5.996, 19.834], [-0.059, 1.045, 19.811], [-0.588, 3.172, 17.841], [5.221, 7.579, 21.456], [2.26, 9.204, 16.396], [-0.107, 6.346, 19.92], [1.476, 4.1, 13.935], [1.269, 4.673, 18.71], [9.453, 4.387, 13.135], [3.473, 7.533, 23.408], [6.107, 0.229, 15.402], [5.563, 2.549, 19.293], [1.719, 10.301, 21.662], [9.588, 8.581, 16.801], [3.875, 3.362, 18.59], [3.47, 6.165, 21.936], [8.014, 2.645, 17.095], [2.233, 0.843, 15.713], [4.111, 2.112, 15.21], [4.028, 7.285, 13.541], [2.683, 5.05, 15.952], [1.444, 6.963, 12.959], [2.387, 5.224, 14.443], [10.268, 10.425, 12.34], [8.81, 5.681, 10.127], [8.23, 4.02, 12.26], [6.558, 8.125, 12.591], [7.606, 9.964, 12.432], [9.172, 4.605, 19.383], [4.922, 5.851, 17.291], [7.16, 4.788, 13.208], [-0.031, 6.127, 15.236], [8.274, 0.678, 17.347], [1.626, 2.47, 19.094], [5.934, 2.405, 17.198], [7.345, 3.464, 18.958], [2.659, 6.582, 13.82]]}, "run_times": ["melt and quench of 2 cells with the learned potential PET-MAD, 64 runs (164 atoms): 2,115 to 5,025 s each on 4 vCPUs (AMD EPYC, Intel Xeon).", "r²SCAN relaxation, 128 runs (164 atoms): 393 to 2,494 s each on 16 vCPUs (AMD EPYC, Intel Xeon).", "HSE06 single point, 4 runs (164 atoms): 397 to 763 s each on 16 vCPUs (AMD EPYC)."]}